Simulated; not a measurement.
{"formula": "SmEuCuS3", "space_group": "Pnma", "property": "electric field gradients and quadrupole couplings", "method": {"name": "r²SCAN", "program": "our DFT code", "known_error": "In our tests on 74 crystals, none a known magnet or with a U, 83 quadrupole couplings lay typically 10% from the measured ones, but small ones can be far off, and in four salts with nearly degenerate d orbitals Fe's Mössbauer splittings were mostly 1.6 to 3 times too large."}, "notes": ["The gradients are for atoms at rest. Vzz is the tensor's principal value of largest size. A coupling is the size of eQVzz/h, for the isotope's tabulated quadrupole moment Q (Stone, IAEA, INDC(NDS)-0833, 2021). A site's number counts its element's sites in the structure's order.", "Spin–orbit coupling is left out, which can move the gradients at and beside Eu. In our tests it moved some heavy elements' by next to nothing, and Bi's in Bi₂Se₃ by over half.", "We haven't compared a gradient at Eu with measurement, so the known error doesn't cover it.", "The gradients are those of the magnetic state, whose order, uneven filling of the orbitals or slight distortion can give a site a gradient or an asymmetry that the structure's symmetry forbids. Where it makes a site's atoms differ, the largest is given. An NQR line leaves out the hyperfine field of that order, which would split it.", "Any hyperfine field from the 4f moments of Sm is left out.", "The remaining notes are on the crystal's structure and ground state.", "Sm is calculated as trivalent, with its 4f electrons held in the core, so their moment and levels are left out. Its PAW file is pslibrary's, regenerated with an added f projector that was set by agreement with VASP.", "r²SCAN can make the volume of a compound of divalent Eu 5% too small. Sm's empty 4f level may really lie below the conduction band, and narrow the gap.", "r²SCAN puts europium's filled 4f states too high, so the real gap may be much wider than r²SCAN's.", "r²SCAN can choose the wrong magnetic order, or give one to a crystal that really has none."], "caution": "Some of these results are doubtful; see the notes after them.", "structure": {"cell": {"a": 10.481, "b": 3.941, "c": 12.754}, "sites": [["Sm", "4c", 0.0206, 0.25, 0.2344], ["Eu", "4c", 0.2889, 0.25, 0.9985], ["Cu", "4c", 0.2295, 0.25, 0.725], ["S", "4c", 0.0491, 0.25, 0.6182], ["S", "4c", 0.263, 0.25, 0.3291], ["S", "4c", 0.3914, 0.25, 0.601]], "relaxed_in": "r²SCAN", "starting_structure": "a calculated one from the Materials Project"}, "values": {"sites": {"Sm": {"Vzz_1e21_V_per_m2": null}, "Eu": {"Vzz_1e21_V_per_m2": -3.49, "asymmetry": 0.34, "isotope": "151Eu", "quadrupole_coupling_size_MHz": 76.3, "highest_NQR_line_MHz": 22.4}, "Cu": {"Vzz_1e21_V_per_m2": -0.98, "asymmetry": 0.08, "Vzz_axis": "towards a neighbouring S", "isotope": "63Cu", "quadrupole_coupling_size_MHz": 5.24, "highest_NQR_line_MHz": 2.62}, "S1": {"Vzz_1e21_V_per_m2": 4.08, "asymmetry": 0.07, "isotope": "33S", "quadrupole_coupling_size_MHz": 6.84, "highest_NQR_line_MHz": 3.42}, "S2": {"Vzz_1e21_V_per_m2": 4.64, "asymmetry": 0.86, "isotope": "33S", "quadrupole_coupling_size_MHz": 7.79, "highest_NQR_line_MHz": 4.35}, "S3": {"Vzz_1e21_V_per_m2": 4.35, "asymmetry": 0.14, "isotope": "33S", "quadrupole_coupling_size_MHz": 7.29, "highest_NQR_line_MHz": 3.66}}}, "ground_state": {"method": "r²SCAN", "program": "our DFT code", "energy_above_hull_meV_per_atom": 0, "magnetic_order_without_the_4f_moments_of_Sm": "antiferromagnetic", "kind_of_order_is_decided_in_this_method": false}, "notes_on_the_results": {"notes": ["In 10²¹ V/m², Vzz comes out as +4.74 (asymmetry 0.06) at Sm. That isn't given as a value, since the 4f electrons are frozen as a round shell, which leaves out their own gradient.", "Among the atoms of Cu, Vzz lies along 2 different directions.", "By Löwdin's projections, Cu's d orbitals hold 9.76 electrons, and dxy + dx²−y² − (dxz + dyz)/2 − dz² is +0.01, with z along the axis of Vzz. These counts move charge from anions to cations, so they compare only between sites with like neighbours, and to about 0.03 electron. A positive imbalance makes Vzz more positive, but uneven p orbitals, which aren't counted, often outweigh it.", "Where the asymmetry is near 1, Vzz's sign and axis say little.", "The remaining notes are on the crystal's structure and ground state.", "Learned potentials relaxed some other structures of this formula and put them higher, and DFT didn't calculate them, so one may still be lower.", "The magnetic order is undecided, since the lowest states are too close to rank with confidence."]}, "run_times": {"this_property": ["Our DFT code, r²SCAN single point with electric field gradients (24 atoms, 84 k-points, spin-polarised): 73 s on 16 vCPUs (AMD EPYC).", "Our DFT code, r²SCAN single point (24 atoms, 84 k-points, spin-polarised): 98 s on 16 vCPUs (AMD EPYC).", "Together these used 46 vCPU-minutes."]}}